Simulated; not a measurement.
{"formula": "Bi2MoO6", "space_group": "P4_2/mnm", "property": "phonon spectrum", "method": {"name": "harmonic phonons by finite displacements in r²SCAN", "program": "Our DFT code for the forces and phonopy 4.13 for the interpolation, with our own scripts for the force constants and sums", "known_error": "In our tests of r²SCAN, 11 of 136 crystals with a measured structure had an imaginary mode, and in 7 crystals whose lowest mode was at 20i to 73i cm⁻¹, VASP's lay within 9 cm⁻¹ of it."}, "notes": ["The force constants are from frozen waves at 6 distinct wavevectors, on a superlattice that is at least 10 Å across.", "The LO–TO splitting is from Born charges and ε∞ found by perturbation theory in our DFT code with r²SCAN.", "The zone's boundary is listed only where a wave doubles the cell.", "The dispersion's lines are in the reciprocal axes of the conventional cell, and run from Γ up to the wave that doubles the primitive cell. A point with * is interpolated, which is least sure for the lowest branches, and can make a real mode imaginary. At ζ = 0 the longitudinal modes have their shift for that direction.", "A negative frequency is an imaginary one.", "The vibrations are calculated without spin–orbit coupling, which can shift them with such heavy atoms.", "The remaining notes are on the crystal's structure and ground state.", "With spin–orbit coupling a gap in r²SCAN is usually too narrow, so it needn't be nearer the real one than the gap without."], "caution": "Some of these results are doubtful; see the notes after them.", "values": {"has_imaginary_modes": true, "most_imaginary_frequency_cm-1": -229, "most_imaginary_at": "R", "highest_frequency_cm-1": 780, "optical_frequencies_at_gamma_cm-1": [-160, -160, -89, -89, 30, 43, 70, 70, 73, 73, 80, 98, 98, 99, 99, 114, 117, 134, 166, 170, 182, 186, 186, 236, 258, 258, 273, 273, 295, 295, 314, 329, 329, 334, 360, 368, 382, 382, 436, 436, 437, 449, 449, 468, 492, 502, 516, 603, 693, 752, 761], "frequencies_at_zone_boundary_cm-1": {"R": [-229, -229, 45, 45, 55, 55, 62, 62, 76, 76, 86, 86, 114, 114, 115, 115, 136, 136, 137, 137, 173, 173, 188, 188, 210, 210, 246, 246, 256, 256, 322, 322, 332, 332, 339, 339, 371, 371, 391, 391, 432, 432, 448, 448, 477, 477, 492, 492, 608, 608, 636, 636, 739, 739], "M": [-169, -169, -35, -35, -27, -27, -7, -7, 90, 90, 99, 99, 107, 107, 118, 118, 122, 122, 129, 129, 146, 146, 162, 162, 174, 174, 260, 260, 260, 260, 296, 296, 322, 322, 324, 324, 367, 367, 379, 379, 384, 384, 422, 422, 437, 437, 458, 458, 598, 598, 633, 633, 760, 760], "A": [-160, -160, -68, -68, -18, -18, 39, 39, 60, 60, 107, 107, 122, 122, 122, 122, 129, 129, 129, 129, 130, 130, 162, 162, 174, 174, 236, 236, 295, 295, 312, 312, 322, 322, 322, 322, 337, 337, 357, 357, 395, 395, 429, 429, 435, 435, 460, 460, 598, 598, 634, 634, 759, 759], "Z": [-155, -155, -59, -59, -51, -51, 28, 28, 56, 56, 58, 58, 91, 91, 106, 106, 111, 111, 118, 118, 165, 165, 169, 169, 212, 212, 266, 266, 268, 268, 277, 277, 294, 294, 336, 336, 364, 364, 392, 392, 421, 421, 454, 454, 457, 457, 492, 492, 515, 515, 689, 689, 756, 756], "X": [-113, -113, -76, -76, 45, 45, 58, 58, 79, 79, 80, 80, 106, 106, 109, 109, 119, 119, 138, 138, 176, 176, 178, 178, 237, 237, 242, 242, 251, 251, 321, 321, 336, 336, 349, 349, 361, 361, 382, 382, 430, 430, 449, 449, 485, 485, 490, 490, 610, 610, 632, 632, 742, 742]}, "dispersion_cm-1": {"(ζ, 0, 0)": {"ζ = 0": [-160, -153, -89, -89, 0, 0, 0, 30, 43, 70, 70, 73, 80, 82, 98, 99, 99, 114, 117, 134, 166, 170, 175, 182, 186, 236, 243, 258, 261, 273, 273, 295, 314, 329, 329, 334, 360, 368, 382, 382, 396, 436, 437, 449, 449, 468, 492, 502, 516, 603, 674, 693, 752, 761], "ζ = 1/4*": [-118, -102, -90, -89, -38, 33, 36, 54, 57, 65, 73, 86, 87, 91, 101, 101, 119, 120, 125, 146, 170, 174, 189, 197, 204, 226, 233, 253, 270, 272, 281, 318, 324, 325, 345, 360, 362, 365, 379, 394, 405, 423, 434, 446, 460, 471, 497, 507, 527, 595, 665, 676, 746, 756], "ζ = 1/2": [-113, -113, -76, -76, 45, 45, 58, 58, 79, 79, 80, 80, 106, 106, 109, 109, 119, 119, 138, 138, 176, 176, 178, 178, 237, 237, 242, 242, 251, 251, 321, 321, 336, 336, 349, 349, 361, 361, 382, 382, 430, 430, 449, 449, 485, 485, 490, 490, 610, 610, 632, 632, 742, 742]}, "(ζ, ζ, 0)": {"ζ = 0": [-160, -153, -89, -89, 0, 0, 0, 30, 43, 70, 70, 73, 80, 82, 98, 99, 99, 114, 117, 134, 166, 170, 175, 182, 186, 236, 243, 258, 261, 273, 273, 295, 314, 329, 329, 334, 360, 368, 382, 382, 396, 436, 437, 449, 449, 468, 492, 502, 516, 603, 674, 693, 752, 761], "ζ = 1/4*": [-150, -92, -70, -66, -65, 38, 40, 58, 66, 69, 84, 92, 101, 104, 113, 115, 120, 129, 130, 149, 159, 165, 173, 188, 195, 213, 230, 263, 273, 276, 281, 299, 329, 332, 341, 358, 364, 368, 369, 383, 392, 430, 433, 440, 451, 459, 479, 490, 559, 597, 655, 673, 723, 780], "ζ = 1/2": [-169, -169, -35, -35, -27, -27, -7, -7, 90, 90, 99, 99, 107, 107, 118, 118, 122, 122, 129, 129, 146, 146, 162, 162, 174, 174, 260, 260, 260, 260, 296, 296, 322, 322, 324, 324, 367, 367, 379, 379, 384, 384, 422, 422, 437, 437, 458, 458, 598, 598, 633, 633, 760, 760]}, "(0, 0, ζ)": {"ζ = 0": [-160, -160, -89, -89, 0, 0, 0, 43, 70, 70, 73, 73, 80, 98, 98, 99, 99, 114, 117, 134, 166, 170, 182, 186, 186, 221, 236, 258, 258, 273, 273, 295, 295, 329, 329, 334, 360, 368, 382, 382, 434, 436, 436, 449, 449, 468, 492, 502, 506, 516, 682, 693, 752, 761], "ζ = 1/4*": [-158, -158, -73, -73, 4, 4, 25, 25, 39, 51, 65, 65, 83, 100, 100, 103, 110, 110, 113, 143, 147, 177, 178, 178, 191, 220, 248, 260, 260, 272, 272, 294, 294, 314, 332, 332, 361, 367, 386, 386, 429, 429, 443, 452, 452, 466, 488, 501, 509, 517, 684, 692, 753, 760], "ζ = 1/2": [-155, -155, -59, -59, -51, -51, 28, 28, 56, 56, 58, 58, 91, 91, 106, 106, 111, 111, 118, 118, 165, 165, 169, 169, 212, 212, 266, 266, 268, 268, 277, 277, 294, 294, 336, 336, 364, 364, 392, 392, 421, 421, 454, 454, 457, 457, 492, 492, 515, 515, 689, 689, 756, 756]}}, "density_of_states": {"bin_width_cm-1": 40, "percent_of_modes": [3, 10, 10, 9, 7, 4, 6, 5, 8, 8, 5, 6, 3, 1, 2, 3, 2, 1, 2, 1], "percent_imaginary": 7.1}, "mean_frequency_cm-1": null, "zero_point_energy_meV_per_atom": null, "vibrational_entropy_J_per_K_mol_atoms": null, "isochoric_heat_capacity_J_per_K_mol_atoms": null}, "measured": ["Measured on Bi2MoO6 (gamma, Pca21): highest zone-centre phonon 853 cm⁻¹ (powder, Raman)."], "structure": {"cell": {"a": 5.029, "c": 10.301}, "sites": [["Bi", "4e", 0, 0, 0.3359], ["Mo", "2a", 0, 0, 0], ["O", "4f", 0.2757, 0.2757, 0], ["O", "8j", 0.3189, 0.3189, 0.3623]], "relaxed_in": "r²SCAN", "starting_structure": "a calculated one from the Alexandria database"}, "ground_state": {"method": "r²SCAN", "program": "our DFT code", "energy_above_hull_meV_per_atom": 152, "magnetic_order": "none"}, "notes_on_the_results": {"notes": ["There are imaginary modes at 6 of the 6 wavevectors that were calculated. The lowest calculated mode is 229i cm⁻¹ at R. It has 78% of its kinetic energy on O and 17% on Bi. O moves furthest. So the crystal would distort at 0 K, unless zero-point motion prevents it. Heat can make such a structure stable, which harmonic phonons can't show.", "The optical frequencies at Γ are without the shift of the longitudinal modes, which takes none above the highest.", "The sums over the modes don't count as values, since they need every mode to be real. With every imaginary mode, which is 7.1% of all, taken as a real one of the same size, the sums over the zone give a mean frequency of 277 cm⁻¹, a zero-point energy of 51.5 meV per atom, and at 298 K an entropy of 27.7 and a heat capacity of 20.8 J/(K·mol of atoms). The lowest gap in the spectrum runs from 693 to 717 cm⁻¹.", "The remaining notes are on the crystal's structure and ground state.", "The crystal lies 152 meV per atom above another structure of this formula, a measured one (COD 9011351) in space group Pca2_1.", "At its size, the gap in r²SCAN is typically 20 to 40% too narrow, by our tests, and can be under half the real one."]}, "run_times": {"this_property": ["Our DFT code, r²SCAN single point (18 atoms, 128 k-points): 28 s on 4 vCPUs (Intel Xeon).", "Our DFT code, r²SCAN single point, 41 runs: from 14 s (18 atoms, 128 k-points) to 87 s (36 atoms, 64 k-points) on 16 vCPUs, summing to 33 min.", "Our DFT code, r²SCAN DFPT permittivity and Born charges with their ground state (18 atoms, 100 k-points, further k-points of its own for the field's response): 65 s on 16 vCPUs (Intel Xeon).", "phonopy, phonon spectrum and thermal properties from given force constants (18 atoms): 5 s on 4 vCPUs (Intel Xeon).", "phonopy, phonon density of states from given force constants (18 atoms): 2 s on 4 vCPUs (Intel Xeon).", "phonopy, phonon dispersion from given force constants (18 atoms): 2 s on 4 vCPUs (Intel Xeon).", "Together these used 9.1 vCPU-hours."]}}